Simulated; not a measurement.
{"series": "Guests put into the same voids of amorphous W₄N, in which only the guest changes", "guest": "Ti", "host": "amorphous W₄N", "what": "One extra Ti atom, put in turn into each cell's roomiest void and the roomiest that lies 4.5 Å or more from that, and the lowest way that was found out of the place in which it comes to rest. That can be the site of a host atom, which it has pushed away. These are single hops, often uphill or with neighbours moving too, and not a path across the film.", "method": "Plane-wave PAW DFT in our DFT code, in neutral cells at the host's own lattice, with a Gaussian smearing of 0.1 eV and no vibrational terms. r²SCAN relaxed the atoms to about 0.025 eV/Å, and ran climbing-image elastic bands to 0.06, at the one k-point (¼, ¼, ¼) and without the program's default test that a top has only one unstable direction. Its energies are single points with a search for lower electronic states, on a shifted 2×2×2 mesh, with a smooth cutoff centred on 510 eV, and are extrapolated to no smearing. PBEsol and RPBE have the same structures, scaled to the host's volume in that functional, with no relaxation or search of their own, so a very low barrier can come out negative. They start from r²SCAN's state, or for a foreign guest from V to Ni afresh, with a moment on it.", "search": "The learned potential PET-MAD-S 1.6 let the guest fall, up to six times, to any lower state that it found within 2 Å or behind a barrier under 0.3 eV. It then pulled it in up to 16 directions until it rested in a well 2 Å or more away, and relaxed up to six of those paths. r²SCAN ran up to four of the lowest. From r²SCAN's start, another learned potential then made bands to up to 32 points around the guest, and r²SCAN ran up to three of the lowest. Where r²SCAN met a lower start, both searches proposed again from there, for up to six rounds in all. r²SCAN's lowest band from the last start that moves the guest 1.8 Å or more is given, with any that ends in a well preferred. In 1 of the voids a like guest's result pointed to a much lower path or site, so its path, or its whole structure with this guest in its place, was tried too, with more rounds from any lower start. ", "definitions": "The solution energy is the cell's with the guest, less the host's and that of an atom of the guest's element. Where the host relaxed to a lower state once the guest was taken out, that state is the reference (host_settled_by_eV). The barrier is the path's top over its start, and the top over the element is the sum of those two. Any settling of the glass along the path counts in its top and end. Where the guest's resting place includes the chief moves of a still lower state, which the same cell reached once a guest was taken out in another run, that one is the reference (host_settled_in_another_run_by_eV). An element's reference is its crystal, relaxed in each functional: hexagonal close-packed Ti. A rate is (kT/h) exp(−barrier/kT), with that prefactor assumed, for a guest that is already at the start. It ignores the hop back, and so is no rate of diffusion. Neighbours lie within 0.45 Å of the sum of the two covalent radii. Charges and volumes are Bader's, and are null where the program warned of unstable basins at or beside the guest, and for Be, whose charges proved erratic. Moments are Hirshfeld's, and in a host that is otherwise no magnet a small one on the cell alone may be an artefact. atoms_near lists those within 3.6 Å of the guest, by their x, y and z from it in Å. band is at the one k-point, and gives each image's distance of the guest from its start in Å, and its energy in eV. Of the other bands, an unfinished one was usually stopped as too high, so its top is no saddle, and one to no well ends under 0.05 eV below its top. band's_warnings are the program's own codes. estimated_change_at_a_relaxed_volume_eV comes from the pressures and the bulk modulus, and isn't included in any value.", "lab_check": "This missed its check. It rests on three loose measurements of Cu's activation energy, with a mark of 25% on average. The last probably includes the energy of solution, and our mean top over the element is 58% under it. We found no value that we could use for amorphous Ta–N, Ta–Si–N, Ti–Si–N, W–N or a carbide. In 32 scored cases in metallic glasses the same barrier was on average 53% off, and too low in all. So these single hops' barriers and rates shouldn't be taken for those of long-range diffusion. No solution energy was checked.", "known_errors": "Sites differ, so in nitrides and carbides a case's mean solution energy has a standard error of about 0.24 eV (34% of its typical size), and its mean barrier one of 0.23 eV (18%). In other hosts those are 0.16 eV (26%) and 0.18 eV (16%). A missed path leaves a barrier too high, and a missed site leaves a solution energy too high and usually its barrier too low. A settling of the glass that no run exposed counts as binding, and leaves a solution energy too low. The later rounds of the search lowered the first round's top by over 0.1 eV in 161 of 791 voids. In 5% of hops the motion across the top is chiefly the host's, so the barrier of the guest's own step may differ. In 15 cases, a search twice as hard from another seed moved 90 solution energies by a mean of 0.24 eV (31% of their mean size): 22 down and 14 up by over 0.1 eV, and at worst by 2.0. It moved 88 barriers by a mean of 0.29 eV (22% of their mean size): 22 down and 24 up by over 0.1 eV, and at worst by 2.5. It moved those 15 cases' mean barriers by a mean of 0.16 eV (12% of their mean size). Going from the one k-point to the mesh moved 1309 barriers of voids and vacancies by a mean of 0.05 eV (5% of their mean size), and a 3×3×3 mesh then moved 16 voids' barriers by a mean of 0.02 eV (1% of their mean size). VASP's r²SCAN, on the same structures, differed from 23 barriers by a mean of 0.005 eV (0.5% of their mean size). The test of a top's order left 13 voids' barriers unchanged, 12 of them in metallic glasses. Three more, in trial cells of nitrides, gave no comparison, as the repeat found a lower start. No larger cell was tried.", "the_host": {"cells": "3 periodic cells with no surface, chosen from four or five for a low energy and no strong Bragg peak, though so small a cell can be partly ordered or demixed. Learned potentials quenched them from the melt (NEP89, under 1 GPa, at about 200 and 600 K/ps; PET-MAD-S 1.6 at about 1000 K/ps), with springs to keep hot anions from pairing. The learned PET-MAD-S 1.6 annealed each briefly and kept whichever of 550 or more local disturbances, swaps of unlike atoms among them, lowered it, and r²SCAN relaxed it to about zero stress. Such a glass can still settle further, and a deposited film can be more porous, less pure or crystalline.", "atoms_in_a_cell": {"N": 20, "W": 80}, "in_r²SCAN_without_spin": {"density_g_cm3": 17.42, "one_cell's_rough_bulk_modulus_GPa": 300, "states_at_the_Fermi_level_per_eV_and_atom": 0.53, "mean_Bader_charges_e": {"N": -1.56, "W": 0.39}}}, "over_the_voids": {"solution_energy_eV": {"count": 6, "mean": {"r²SCAN": -0.28, "PBEsol": -0.39, "RPBE": -0.14}, "r²SCAN's_range": [-2.33], "r²SCAN's_standard_error": 0.52, "methods'_agreement_beyond_0.05_eV": {"on_each_member's_sign": {"agree": 6, "disagree": 0}, "on_each_pair's_order": {"agree": 14, "disagree": 0, "too_close_to_tell": 1}}}, "barrier_eV": {"count": 6, "mean": {"r²SCAN": 1.64, "PBEsol": 1.66, "RPBE": 1.51}, "r²SCAN's_range": [3.18], "r²SCAN's_standard_error": 0.37, "methods'_agreement_beyond_0.05_eV": {"on_each_member's_sign": {"agree": 6, "disagree": 0}, "on_each_pair's_order": {"agree": 12, "disagree": 2, "too_close_to_tell": 1}}}, "top_over_the_element_eV": {"count": 6, "mean": {"r²SCAN": 1.36, "PBEsol": 1.27, "RPBE": 1.37}, "r²SCAN's_range": [3.66], "r²SCAN's_standard_error": 0.64, "methods'_agreement_beyond_0.05_eV": {"on_each_member's_sign": {"agree": 6, "disagree": 0}, "on_each_pair's_order": {"agree": 14, "disagree": 0, "too_close_to_tell": 1}}}}, "voids": [{"cell": 1, "took_the_site_of_a_host_atom": "W", "solution_energy_eV": {"r²SCAN": 0.48, "PBEsol": 0.38, "RPBE": 0.54}, "barrier_eV": {"r²SCAN": 3.18, "PBEsol": 3.31, "RPBE": 2.94}, "top_over_the_element_eV": {"r²SCAN": 3.66, "PBEsol": 3.69, "RPBE": 3.49}, "end_over_start_eV": {"r²SCAN": 2.74, "PBEsol": 2.88}, "log10_of_the_hop's_rate_per_s": {"100 °C": {"r²SCAN": -30.1, "PBEsol": -31.8, "RPBE": -26.9, "spread": 4.9}, "400 °C": {"r²SCAN": -10.7, "PBEsol": -11.6, "RPBE": -8.9, "spread": 2.7}}, "in_r²SCAN": {"start's_distance_from_the_void_Å": 2.2, "at_the_start": {"neighbours": {"N": {"count": 2, "shortest_Å": 2.09, "mean_Å": 2.12}, "W": {"count": 12, "shortest_Å": 2.59, "mean_Å": 3.02}}, "charge_e": 1.38, "volume_Å³": 9.7, "moment_μB": 0.0}, "host_atoms_displaced_over_1_Å_at_the_start": {"W": 1}, "rise_in_the_cell's_pressure_on_insertion_GPa": 2.71, "estimated_change_at_a_relaxed_volume_eV": {"solution_energy": -0.12, "barrier": -0.17}, "at_the_top": {"neighbours": {"N": {"count": 1, "shortest_Å": 2.54, "mean_Å": 2.54}, "W": {"count": 12, "shortest_Å": 2.46, "mean_Å": 2.99}}, "charge_e": 1.21, "volume_Å³": 10.2, "moment_μB": 0.0}, "moving_most_across_the_top": "the guest", "at_the_end": {"neighbours": {"N": {"count": 1, "shortest_Å": 2.11, "mean_Å": 2.11}, "W": {"count": 12, "shortest_Å": 2.6, "mean_Å": 2.96}}, "charge_e": 1.31, "volume_Å³": 9.9, "moment_μB": 0.0}, "jump_Å": 2.19, "neighbours_left_behind": 7, "other_atoms_that_moved_over_1_Å": ["W 2.4", "W 1.5", "N 1.3"], "band": [[0.0, 0.0], [0.0, 0.23], [0.3, 0.66], [0.6, 1.22], [1.0, 1.42], [1.4, 1.86], [1.6, 2.04], [1.6, 2.3], [1.8, 2.74], [1.9, 2.96], [2.2, 2.49]], "other_bands'_tops_eV": ["4.01 (unfinished)", "4.27 (unfinished)"], "moved_with_spin": false, "rise_in_the_cell's_pressure_from_start_to_top_GPa": 1.61}}, {"cell": 1, "solution_energy_eV": {"r²SCAN": 0.56, "PBEsol": 0.53, "RPBE": 0.59}, "barrier_eV": {"r²SCAN": 1.22, "PBEsol": 1.25}, "top_over_the_element_eV": {"r²SCAN": 1.78, "PBEsol": 1.78, "RPBE": 1.76}, "end_over_start_eV": {"r²SCAN": 0.45, "PBEsol": 0.44, "RPBE": 0.45}, "log10_of_the_hop's_rate_per_s": {"100 °C": {"r²SCAN": -3.6, "PBEsol": -3.9, "RPBE": -2.9, "spread": 1.0}, "400 °C": {"r²SCAN": 4.0, "PBEsol": 3.8, "RPBE": 4.4, "spread": 0.6}}, "in_r²SCAN": {"start's_distance_from_the_void_Å": 0.8, "at_the_start": {"neighbours": {"N": {"count": 2, "shortest_Å": 2.02, "mean_Å": 2.03}, "W": {"count": 12, "shortest_Å": 2.51, "mean_Å": 2.93}}, "charge_e": 1.28, "volume_Å³": 9.2, "moment_μB": 0.0}, "host_atoms_displaced_over_1_Å_at_the_start": {}, "rise_in_the_cell's_pressure_on_insertion_GPa": 3.84, "estimated_change_at_a_relaxed_volume_eV": {"solution_energy": -0.23, "barrier": 0.03}, "at_the_top": {"neighbours": {"N": {"count": 3, "shortest_Å": 1.97, "mean_Å": 2.09}, "W": {"count": 9, "shortest_Å": 2.49, "mean_Å": 2.84}}, "charge_e": 1.33, "volume_Å³": 8.6, "moment_μB": 0.0}, "moving_most_across_the_top": "the guest", "at_the_end": {"neighbours": {"N": {"count": 2, "shortest_Å": 1.97, "mean_Å": 1.99}, "W": {"count": 12, "shortest_Å": 2.53, "mean_Å": 3.05}}, "charge_e": 1.45, "volume_Å³": 9.4, "moment_μB": 0.0}, "jump_Å": 2.55, "neighbours_left_behind": 8, "other_atoms_that_moved_over_1_Å": ["W 2.1", "W 1.1"], "band": [[0.0, 0.0], [0.2, 0.38], [0.5, 0.68], [1.2], [1.7, 0.88], [1.8, 0.65], [1.8, 0.11], [2.3, 0.41], [2.5, 0.75], [2.5, 0.68], [2.5, 0.42]], "band's_warnings": ["neb_end_point"], "other_bands'_tops_eV": ["1.05", "1.05", "1.05", "3.29 (unfinished)", "3.73 (unfinished)"], "moved_with_spin": false, "rise_in_the_cell's_pressure_from_start_to_top_GPa": -0.27}}, {"cell": 2, "doubts": ["Some of these results are doubtful; see the notes after them."], "solution_energy_eV": {"PBEsol": 1.07, "RPBE": 1.15}, "barrier_eV": {"PBEsol": 0.73, "RPBE": 0.67}, "top_over_the_element_eV": {"r²SCAN": 1.85, "PBEsol": 1.8, "RPBE": 1.82}, "end_over_start_eV": {"r²SCAN": -0.33, "PBEsol": -0.17, "RPBE": -0.37}, "log10_of_the_hop's_rate_per_s": {"100 °C": {"r²SCAN": 2.4, "PBEsol": 3.0, "RPBE": 3.9, "spread": 1.5}, "400 °C": {"r²SCAN": 7.3, "PBEsol": 7.7, "RPBE": 8.1, "spread": 0.8}}, "in_r²SCAN": {"start's_distance_from_the_void_Å": 0.4, "at_the_start": {"neighbours": {"N": {"count": 2, "shortest_Å": 2.12, "mean_Å": 2.16}, "W": {"count": 11, "shortest_Å": 2.46, "mean_Å": 2.82}}, "charge_e": 1.12, "volume_Å³": 9.0, "moment_μB": 0.0, "atoms_near": "N -1.60 0.99 0.98; N 0.75 1.44 1.49; W 2.06 -0.18 1.34; W 1.31 2.11 -0.43; W -0.61 -1.54 -1.91; W -0.18 -2.46 0.95; W -2.14 1.26 -1.00; W -2.46 -0.87 0.77; W -0.69 0.26 2.78; W 2.35 -0.28 -1.74; W 0.26 1.29 -2.78; W -0.85 2.87 1.28; W 2.00 -2.59 -0.52"}, "host_atoms_displaced_over_1_Å_at_the_start": {}, "rise_in_the_cell's_pressure_on_insertion_GPa": 3.31, "estimated_change_at_a_relaxed_volume_eV": {"solution_energy": -0.17, "barrier": -0.09}, "at_the_top": {"neighbours": {"N": {"count": 1, "shortest_Å": 2.07, "mean_Å": 2.07}, "W": {"count": 11, "shortest_Å": 2.43, "mean_Å": 2.88}}, "charge_e": 1.21, "volume_Å³": 9.5, "moment_μB": 0.0}, "moving_most_across_the_top": "N, 5.2 Å from the guest", "at_the_end": {"neighbours": {"N": {"count": 1, "shortest_Å": 2.1, "mean_Å": 2.1}, "W": {"count": 13, "shortest_Å": 2.55, "mean_Å": 2.96}}, "charge_e": 1.27, "volume_Å³": 9.3, "moment_μB": 0.0}, "jump_Å": 2.8, "neighbours_left_behind": 6, "other_atoms_that_moved_over_1_Å": ["N 1.4", "W 1.4", "N 1.3", "W 1.2", "W 1.1", "W 1.1"], "band": [[0.0, 0.0], [0.3, 0.61], [0.3, 0.32], [1.0, 0.59], [1.4, 0.76], [1.0, 0.23], [1.3, -0.32], [1.5, -0.3], [1.6, -0.55], [2.2, 0.08], [2.8, -0.22]], "band's_warnings": ["neb_end_point"], "other_bands'_tops_eV": ["2.38 (unfinished)", "2.41 (unfinished)", "2.49 (unfinished)"], "moved_with_spin": false, "rise_in_the_cell's_pressure_from_start_to_top_GPa": 0.81}, "notes_on_the_results": {"doubts": ["The motion across the top is chiefly that of other atoms, so the barrier of the hopping atom's own step may differ.", "Between its ends the band dips 0.3 eV below both, so the barrier isn't that of leaving the lowest state on the way."]}}, {"cell": 2, "solution_energy_eV": {"r²SCAN": -0.36, "PBEsol": -0.38, "RPBE": -0.16}, "barrier_eV": {"r²SCAN": 1.27, "RPBE": 1.0}, "top_over_the_element_eV": {"r²SCAN": 0.9, "PBEsol": 0.7, "RPBE": 0.84}, "end_over_start_eV": {"r²SCAN": 0.76, "PBEsol": 0.7, "RPBE": 0.58}, "log10_of_the_hop's_rate_per_s": {"100 °C": {"r²SCAN": -4.2, "PBEsol": -1.7, "RPBE": -0.6, "spread": 3.6}, "400 °C": {"r²SCAN": 3.7, "PBEsol": 5.0, "RPBE": 5.7, "spread": 2.0}}, "host_settled_in_another_run_by_eV": {"r²SCAN": 0.21}, "in_r²SCAN": {"start's_distance_from_the_void_Å": 0.5, "at_the_start": {"neighbours": {"N": {"count": 3, "shortest_Å": 2.01, "mean_Å": 2.09}, "W": {"count": 12, "shortest_Å": 2.57, "mean_Å": 2.99}}, "charge_e": 1.39, "volume_Å³": 8.8, "moment_μB": 0.0}, "host_atoms_displaced_over_1_Å_at_the_start": {"W": 1}, "rise_in_the_cell's_pressure_on_insertion_GPa": 2.93, "estimated_change_at_a_relaxed_volume_eV": {"solution_energy": -0.22, "barrier": -0.05}, "at_the_top": {"neighbours": {"N": {"count": 2, "shortest_Å": 1.97, "mean_Å": 1.97}, "W": {"count": 10, "shortest_Å": 2.45, "mean_Å": 2.89}}, "charge_e": 1.31, "volume_Å³": 9.3, "moment_μB": 0.0}, "moving_most_across_the_top": "N, 2.0 Å from the guest", "at_the_end": {"neighbours": {"N": {"count": 2, "shortest_Å": 2.1, "mean_Å": 2.13}, "W": {"count": 11, "shortest_Å": 2.39, "mean_Å": 2.99}}, "charge_e": 1.25, "volume_Å³": 9.4, "moment_μB": 0.0}, "jump_Å": 1.97, "neighbours_left_behind": 5, "other_atoms_that_moved_over_1_Å": ["N 1.1"], "band": [[0.0, 0.0], [0.4, 0.29], [0.8, 0.64], [1.2, 1.31], [1.4, 1.02], [1.4, 0.93], [1.5, 1.02], [1.8, 0.95], [1.9, 0.86], [2.0, 0.91]], "band's_warnings": ["neb_end_point"], "other_bands'_tops_eV": ["1.31", "2.56 (unfinished)", "2.67 (unfinished)", "4.33 (unfinished)", "1.50 (unfinished)", "2.11 (unfinished)"], "moved_with_spin": false, "rise_in_the_cell's_pressure_from_start_to_top_GPa": 0.41}}, {"cell": 3, "doubts": ["Some of these results are doubtful; see the notes after them."], "barrier_eV": {"PBEsol": 1.3, "RPBE": 1.07}, "end_over_start_eV": {"r²SCAN": 1.14, "PBEsol": 1.3, "RPBE": 1.04}, "log10_of_the_hop's_rate_per_s": {"100 °C": {"r²SCAN": -3.0, "PBEsol": -4.7, "RPBE": -1.6, "spread": 3.1}, "400 °C": {"r²SCAN": 4.4, "PBEsol": 3.4, "RPBE": 5.1, "spread": 1.7}}, "host_settled_by_eV": {"r²SCAN": 0.76}, "in_r²SCAN": {"start's_distance_from_the_void_Å": 0.4, "at_the_start": {"neighbours": {"N": {"count": 4, "shortest_Å": 1.98, "mean_Å": 2.09}, "W": {"count": 10, "shortest_Å": 2.69, "mean_Å": 2.99}}, "charge_e": 1.55, "volume_Å³": 9.0, "moment_μB": 0.0, "atoms_near": "N -0.31 1.95 0.07; N -0.57 -2.00 -0.24; N 1.20 0.17 -1.71; N -0.30 0.15 2.16; W 2.68 -0.15 -0.23; W -1.76 -1.48 1.47; W -1.77 -1.41 -1.73; W 1.11 2.21 -1.43; W -1.51 1.79 1.81; W 1.10 -2.72 0.55; W 1.24 -1.04 2.53; W 1.18 -1.71 -2.42; W -3.31 0.05 -0.07; W -1.85 2.62 -1.01"}, "host_atoms_displaced_over_1_Å_at_the_start": {"N": 1, "W": 2}, "rise_in_the_cell's_pressure_on_insertion_GPa": 1.48, "estimated_change_at_a_relaxed_volume_eV": {"solution_energy": -0.02, "barrier": -0.02}, "at_the_top": {"neighbours": {"N": {"count": 3, "shortest_Å": 1.99, "mean_Å": 2.27}, "W": {"count": 9, "shortest_Å": 2.45, "mean_Å": 2.91}}, "charge_e": 1.39, "volume_Å³": 9.3, "moment_μB": 0.0}, "moving_most_across_the_top": "the guest", "at_the_end": {"neighbours": {"N": {"count": 3, "shortest_Å": 2.0, "mean_Å": 2.11}, "W": {"count": 9, "shortest_Å": 2.55, "mean_Å": 2.91}}, "charge_e": 1.47, "volume_Å³": 9.0, "moment_μB": 0.0}, "jump_Å": 2.15, "neighbours_left_behind": 7, "other_atoms_that_moved_over_1_Å": [], "band": [[0.0, 0.0], [0.1, 0.13], [0.6, 0.46], [1.2, 0.78], [1.7, 1.19], [2.0, 1.27], [2.1, 1.19]], "other_bands'_tops_eV": ["2.10", "2.46 (unfinished)", "3.93 (unfinished)"], "moved_with_spin": false, "rise_in_the_cell's_pressure_from_start_to_top_GPa": 0.4}, "notes_on_the_results": {"doubts": ["The end lies under 0.05 eV below the top, on the band or in the single points, so the guest may fall straight back.", "The host settled by 0.8 eV around this guest, so its cell is no longer quite the one that other guests met."]}}, {"cell": 3, "solution_energy_eV": {"r²SCAN": -1.13, "PBEsol": -1.47, "RPBE": -1.0}, "barrier_eV": {"r²SCAN": 2.25, "PBEsol": 2.28, "RPBE": 2.21}, "top_over_the_element_eV": {"r²SCAN": 1.11, "PBEsol": 0.81, "RPBE": 1.21}, "end_over_start_eV": {"r²SCAN": 1.44, "PBEsol": 1.35, "RPBE": 1.33}, "log10_of_the_hop's_rate_per_s": {"100 °C": {"r²SCAN": -17.4, "PBEsol": -17.9, "RPBE": -16.9, "spread": 1.0}, "400 °C": {"r²SCAN": -3.7, "PBEsol": -3.9, "RPBE": -3.4, "spread": 0.5}}, "in_r²SCAN": {"start's_distance_from_the_void_Å": 0.7, "at_the_start": {"neighbours": {"N": {"count": 1, "shortest_Å": 2.02, "mean_Å": 2.02}, "W": {"count": 12, "shortest_Å": 2.51, "mean_Å": 2.9}}, "charge_e": 1.23, "volume_Å³": 9.0, "moment_μB": 0.0, "atoms_near": "N 1.48 -0.08 1.38; W -1.94 -1.47 0.60; W -0.73 0.82 -2.38; W 1.48 -2.06 0.76; W -0.79 2.57 -0.09; W 1.72 1.83 -1.06; W -1.56 0.82 2.15; W 1.10 1.88 1.76; W -0.51 -2.35 -1.55; W 1.53 -1.04 -2.31; W -2.91 0.85 -0.67; N 3.09 0.14 -1.24; W 3.40 0.22 0.87; W -0.77 -1.85 2.94"}, "host_atoms_displaced_over_1_Å_at_the_start": {"N": 1}, "rise_in_the_cell's_pressure_on_insertion_GPa": 1.99, "estimated_change_at_a_relaxed_volume_eV": {"solution_energy": -0.06, "barrier": -0.02}, "at_the_top": {"neighbours": {"N": {"count": 2, "shortest_Å": 1.95, "mean_Å": 2.25}, "W": {"count": 14, "shortest_Å": 2.56, "mean_Å": 3.15}}, "charge_e": 1.31, "volume_Å³": 10.0, "moment_μB": 0.0}, "moving_most_across_the_top": "the guest", "at_the_end": {"neighbours": {"N": {"count": 1, "shortest_Å": 1.95, "mean_Å": 1.95}, "W": {"count": 12, "shortest_Å": 2.5, "mean_Å": 2.95}}, "charge_e": 1.34, "volume_Å³": 9.3, "moment_μB": 0.0}, "jump_Å": 2.42, "neighbours_left_behind": 6, "other_atoms_that_moved_over_1_Å": ["W 2.3"], "band": [[0.0, 0.0], [0.0, 0.08], [0.1, 0.08], [0.2, 0.95], [0.3, 1.68], [0.6, 2.11], [1.0], [1.6, 2.24], [1.8, 2.14], [2.2, 1.85], [2.4, 1.72]], "other_bands'_tops_eV": ["2.48", "3.05 (unfinished)", "4.21 (unfinished)", "4.88 (unfinished)"], "moved_with_spin": false, "rise_in_the_cell's_pressure_from_start_to_top_GPa": 0.26}}], "run_times": ["a search for paths on the learned potential PET-MAD-S 1.6 (101 atoms): 5,597 s on 16 vCPUs (AMD EPYC).", "r²SCAN relaxations and elastic bands in our DFT code, for a guest in a void, 6 runs (101 atoms): 790 to 2,830 s each on 16 vCPUs (AMD EPYC 9755, Intel Xeon 6975P-C).", "searches for saddles and their ends with a learned potential, and not DFT, 7 runs (101 atoms): 51 to 248 s each on one shared H100.", "r²SCAN relaxations and elastic bands in our DFT code, for a guest in a void, 12 runs (101 atoms): 30 to 91 s each on one H100.", "searches for lower electronic states, and single points in r²SCAN, PBEsol and RPBE, in our DFT code, 7 runs (100 to 101 atoms): 30 to 131 s each on one H100.", "a search for paths on the learned potential PET-MAD-S 1.6, 3 runs (101 atoms): 1,214 to 2,913 s each on 4 vCPUs (AMD EPYC).", "r²SCAN relaxation of an element's crystal in our DFT code (2 atoms): 12 s on 8 vCPUs (AMD EPYC).", "PBEsol relaxation of an element's crystal in our DFT code (2 atoms): 8 s on 8 vCPUs (AMD EPYC).", "RPBE relaxation of an element's crystal in our DFT code (2 atoms): 8 s on 8 vCPUs (AMD EPYC).", "searches for lower electronic states, and single points in r²SCAN, PBEsol and RPBE, in our DFT code, 3 runs (100 atoms): 28 to 32 s each on one H200."]}